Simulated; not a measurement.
{"formula": "RbKNbCl6", "space_group": "P-31c", "property": "magnetic ordering temperature, exchange couplings and magnons", "method": {"name": "r²SCAN+rVV10 fit to collinear orders' energies, with a classical Monte Carlo", "program": "The DFT code and UppASD 6.0.2", "known_error": "On insulators in our tests, it came within a quarter of the measured ordering temperature for 8 of 17, and was mostly too high."}, "notes": ["These values belong to the calculated collinear order, which may well not be the real one, and another order would have others.", "The Curie–Weiss temperature is much rougher than an ordering temperature, and can have the wrong sign where couplings compete.", "With the same couplings, quantum spins S would have mean-field and Curie–Weiss temperatures (S + 1)/S times as large as these classical ones.", "The remaining notes are on the crystal's structure and ground state.", "Without a U, the gap in r²SCAN+rVV10 of a compound with moments on an open d shell can be several times too narrow.", "r²SCAN+rVV10 can choose the wrong magnetic order, or give one to a crystal that really has none."], "caution": "Some of these results are doubtful; see the notes after them.", "structure": {"cell": {"a": 7.506, "c": 11.854}, "sites": [["Rb", "2b", 0, 0, 0], ["K", "2c", "1/3", "2/3", 0.25], ["Nb", "2d", "2/3", "1/3", 0.25], ["Cl", "12i", 0.0674, 0.4064, 0.6312]], "relaxed_in": "r²SCAN+rVV10", "starting_structure": "a calculated one from the Alexandria database"}, "values": {"curie_temperature_K": null}, "ground_state": {"method": "r²SCAN+rVV10", "program": "dft", "energy_above_hull_meV_per_atom": 74, "magnetic_order": "ferromagnetic", "kind_of_order_is_decided_in_this_method": false}, "notes_on_the_results": {"notes": ["Those differ slightly, which adds to the error of any difference between the runs, and can by itself fail a check.", "The fit is too poor for any of the figures below to be given as a value. Such a misfit comes from couplings of more than two spins, from orbitals that are filled differently in different orders, or from longer couplings than could be fitted.", "The couplings are from the energies of collinear orders, with the relaxed crystal held. 9 runs were made, in cells of up to 36 atoms, of which 1 is left out, for moments that changed their sizes or directions. The k-meshes have 16 to 48 points. The order's distortion, which is averaged out of the structure, is left out of these runs too. It lowers the calculated order, so the model can understate that order's stability and its ordering temperature.", "They are fitted to E = −Σ J e·e over pairs of unit vectors, so a positive J favours parallel spins. There are 2 couplings, out to 7.5 Å, which take in those of longer bonds. Of the couplings, 1 is too small to tell from none, and taken as none. The fit misses the energies by 3.3 meV per spin, where those energies span 8.5 meV per spin. The spins are Nb 1.0 μB, by the orders' net moments.", "The chief couplings in meV, each with the first atom's number of such neighbours: Nb–Nb +0.67 (6 at 7.51 Å).", "All of one atom's couplings add up to: Nb +3.99 meV.", "In the model this order is stable against every small turn, so no spiral, canting or other order lies lower.", "In a classical Monte Carlo (UppASD) it orders at 7.6 K, against 15 K in mean field. In one direction its order has next to no stiffness, since its layers or chains are hardly coupled or since couplings cancel, and a lone layer or chain of such spins never quite orders. So the Monte Carlo's figure is only an estimate: the temperature at which the order spreads across the finite sample that was simulated, or across one of its layers. Whether and where the real crystal orders would depend on its anisotropy and on quantum fluctuations, which are left out. The Curie–Weiss temperature is +15 K for these classical spins.", "Magnons, by UppASD's linear spin-wave theory without anisotropy: their band is 12 meV wide, and some spins twist almost freely, at least in one direction, so no stiffness is given for the long waves.", "The remaining notes are on the crystal's structure and ground state.", "The magnetic order is undecided, since the lowest states are too close to rank with confidence. The spins lie 7.3 Å or more apart and hardly couple, so they would be paramagnetic at all but the lowest temperatures.", "A distortion to a lower symmetry strains the crystal by up to 0.3% and shifts atoms by up to 0.04 Å, which is averaged out in the structure that is given."]}, "run_times": {"this_property": ["r²SCAN+rVV10 single point, 4 runs (spin-polarised): from 25 s to 73 s (both of those: 18 atoms, 48 k-points) on 16 vCPUs (Intel Xeon), summing to 3.6 min.", "r²SCAN+rVV10 single point, 5 runs (36 atoms, 16 k-points, spin-polarised): 18 to 33 s each on 16 vCPUs (Intel Xeon), summing to 2.2 min.", "UppASD, classical Heisenberg Monte Carlo temperature scan with the model's ground state and spin waves (2 spins and 6 couplings per cell, supercells of some thousands of spins): 33 s on 16 vCPUs (AMD EPYC).", "Together these used 1.7 vCPU-hours."]}}